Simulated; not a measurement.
{"formula": "LaPdAuIn", "space_group": "R3m", "property": "plasma frequency and Fermi velocity", "method": {"name": "r²SCAN", "program": "The DFT code and BoltzTraP2 26.3.1", "known_error": "In our tests on 28 metals, its plasma frequencies missed the measured ones by 13% in the median and were mostly too high, most of all in the magnets Fe and FeSn, at 1.7 and 2.6 times the measured."}, "notes": ["BoltzTraP2 interpolated the bands from 264 irreducible k-points. The sums over the Fermi surface are at 300 K, without spin–orbit coupling. The plasma frequency is Drude's, unscreened. All electrons are taken to have one mean free path λ, which isn't calculated. Correlations that make electrons heavier are left out."], "values": {"plasma_frequency_eV": 5.01, "rms_fermi_velocity_1e5_m_per_s": 6.08, "resistivity_times_mean_free_path_1e-16_ohm_m2": 13.1, "lowest_plasma_frequency_eV": 3.72, "highest_plasma_frequency_eV": 5.55, "resistivity_times_mean_free_path_along_best_axis_1e-16_ohm_m2": 11.4, "resistivity_times_mean_free_path_along_worst_axis_1e-16_ohm_m2": 19.1}, "structure": {"cell": {"a": 4.751, "c": 14.229}, "sites": [["La", "3a", 0, 0, 0], ["Pd", "3a", 0, 0, 0.2071], ["Au", "3a", 0, 0, 0.7791], ["In", "3a", 0, 0, 0.5183]], "relaxed_in": "r²SCAN", "starting_structure": "a calculated one from the Alexandria database"}, "ground_state": {"method": "r²SCAN", "program": "dft", "energy_above_hull_meV_per_atom": 44, "magnetic_order": "none"}, "notes_on_the_results": {"notes": ["The plasma frequency is 5.55 eV in the ab plane and 3.72 along c, with a root mean square of 5.01. On their own k-mesh, these sums have 0.60 states per eV and atom at the Fermi level.", "The resistivity times λ is 11.4 × 10⁻¹⁶ Ω m² in the ab plane and 19.1 along c, with a harmonic mean of 13.1."]}, "run_times": {"this_property": ["r²SCAN single point with band energies, 3 runs (4 atoms, 448 k-points): from 13 s (bands at 94 k-points) to 31 s (bands at 320 k-points) on 4 vCPUs (AMD EPYC), summing to 65 s.", "BoltzTraP2, band interpolation and Boltzmann transport, 2 runs (4 atoms, 3 bands): 8 s (94 irreducible k-points) and 8 s (264 irreducible k-points) on 4 vCPUs (Intel Xeon).", "Together these used 5.4 vCPU-minutes."]}}